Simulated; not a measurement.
{"formula": "Ba3Rh4Cu2", "space_group": "C2/m", "property": "plasma frequency and Fermi velocity", "method": {"name": "r²SCAN", "program": "The DFT code and BoltzTraP2 26.3.1", "known_error": "In our tests on 28 metals, its plasma frequencies missed the measured ones by 13% in the median and were mostly too high, most of all in the magnets Fe and FeSn, at 1.7 and 2.6 times the measured."}, "notes": ["BoltzTraP2 interpolated the bands from 1006 irreducible k-points. The sums over the Fermi surface are at 300 K, without spin–orbit coupling. The plasma frequency is Drude's, unscreened. All electrons are taken to have one mean free path λ, which isn't calculated. Correlations that make electrons heavier are left out.", "These are the figures of the magnetic order that is given, and can change much with that order."], "caution": "The crystal's structure or ground state is in some doubt; see the notes after the results.", "values": {"plasma_frequency_eV": 2.28, "rms_fermi_velocity_1e5_m_per_s": 2.8, "resistivity_times_mean_free_path_1e-16_ohm_m2": 30.3, "lowest_plasma_frequency_eV": 1.09, "highest_plasma_frequency_eV": 3.32, "resistivity_times_mean_free_path_along_best_axis_1e-16_ohm_m2": 15.4, "resistivity_times_mean_free_path_along_worst_axis_1e-16_ohm_m2": 114}, "structure": {"cell": {"a": 11.217, "b": 4.479, "c": 8.643, "beta": 105.61}, "sites": [["Ba", "2a", 0, 0, 0], ["Ba", "4i", 0.3766, 0, 0.6249], ["Rh", "4i", 0.0842, 0, 0.6319], ["Rh", "4i", 0.237, 0, 0.9189], ["Cu", "4i", 0.3292, 0, 0.2258]], "relaxed_in": "r²SCAN", "starting_structure": "a calculated one from the Alexandria database"}, "ground_state": {"method": "r²SCAN", "program": "dft", "energy_above_hull_meV_per_atom": 8, "magnetic_order": "antiferromagnetic", "kind_of_order_is_decided_in_this_method": false}, "notes_on_the_results": {"notes": ["The plasma frequency is 3.32 eV at 21° from the normal to the ab plane, 1.86 along b and 1.09 at 11° from [10−1], with a root mean square of 2.28. On their own k-mesh, these sums have 0.59 states per eV and atom at the Fermi level.", "The resistivity times λ is 15.4 × 10⁻¹⁶ Ω m² at 21° from the normal to the ab plane, 39.5 along b and 114 at 10° from [10−1], with a harmonic mean of 30.3.", "The remaining notes are on the crystal's structure and ground state.", "The magnetic order is undecided, since the lowest states are too close to rank with confidence. DFT often gives a metal weak moments that the real one lacks, so this one's may not be real.", "The ground state leaves out spin–orbit coupling, which is strong on Rh, and can change or remove the moments, and with them the order and any gap."]}, "run_times": {"this_property": ["r²SCAN single point with band energies, 14 runs (18 atoms, 240 k-points, spin-polarised): from 65 s (bands at 64 k-points) to 2.0 min (bands at 251 k-points) on 16 vCPUs (AMD EPYC), summing to 23 min.", "BoltzTraP2, band interpolation and Boltzmann transport, 4 runs (18 atoms, 18 bands): from 4 s (64 irreducible k-points) to 7 s (1,006 irreducible k-points) on 4 vCPUs (AMD EPYC), summing to 20 s.", "Together these used 6.1 vCPU-hours."]}}